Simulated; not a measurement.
{"material": "amorphous Si₅Se₉₅", "nominal_atomic_percent": {"Se": 95.0, "Si": 5.0}, "how_its_cells_were_made": "A learned potential (a NEP) cooled 6 melts of about 100 atoms (starting temperature 1200 K) at 0.7 K/ps, under 0.3 GPa, and another, PET-MAD, annealed them. VASP, in r²SCAN+rVV10 without spin, then relaxed each glass's atoms and volume at 0 K. The melts were cooled under a load, which was chosen to bring six trial glasses near their measured densities. So fast a quench leaves more disorder than a real glass has, and the composition may really crystallise or unmix.", "cell": "Number 4 of 6. One cell's values scatter about the glass's.", "atoms_in_the_cell": {"Se": 95, "Si": 5}, "structure": {"method": "A learned potential's quench, last relaxed in r²SCAN+rVV10 by our DFT code.", "cubic_cell_side_angstrom": 14.502, "positions_angstrom": {"Se": [[0.93, 11.35, 6.93], [1.87, 0.69, 6.08], [1.82, 12.42, 13.86], [4.97, 0.56, 11.9], [5.07, 9.54, 1.2], [3.77, 4.68, 1.12], [3.78, 13.02, 0.51], [12.26, 2.77, 6.99], [9.81, 11.37, 10.18], [8.49, 0.25, 9.31], [3.03, 9.13, 9.17], [3.21, 3.89, 4.7], [6.11, 4.76, 1.21], [6.46, 5.72, 3.41], [7.0, 14.11, 0.69], [11.8, 11.25, 6.96], [9.34, 0.37, 7.12], [8.04, 6.98, 9.31], [3.08, 2.95, 2.56], [10.32, 0.32, 2.53], [8.42, 11.23, 4.84], [7.5, 9.1, 5.48], [3.57, 2.28, 9.22], [14.38, 13.88, 11.51], [7.3, 5.36, 10.9], [14.48, 5.72, 13.26], [7.0, 7.57, 13.47], [13.32, 0.27, 0.51], [9.89, 6.76, 3.96], [4.23, 6.21, 10.54], [6.45, 2.29, 12.55], [9.56, 14.47, 12.65], [10.91, 5.98, 11.87], [0.26, 10.96, 4.69], [7.84, 12.53, 9.65], [0.95, 4.56, 5.22], [4.79, 8.26, 13.71], [0.63, 0.48, 8.09], [6.8, 8.82, 10.08], [13.62, 10.54, 10.19], [8.86, 3.07, 0.21], [5.06, 4.58, 7.53], [9.38, 7.82, 6.01], [13.63, 7.37, 9.85], [10.23, 10.6, 3.53], [7.45, 12.19, 13.86], [2.87, 12.66, 9.75], [11.13, 2.83, 13.94], [10.16, 10.14, 8.22], [3.77, 4.68, 12.24], [3.51, 6.89, 3.56], [5.56, 1.47, 5.07], [4.45, 10.84, 5.15], [13.29, 7.69, 3.64], [0.77, 8.65, 4.48], [0.13, 1.41, 4.68], [0.5, 3.32, 10.63], [5.47, 11.56, 7.18], [13.04, 12.89, 9.94], [8.57, 4.82, 3.99], [8.49, 0.11, 3.89], [3.49, 13.56, 2.81], [7.93, 9.27, 12.08], [9.61, 11.48, 14.45], [13.69, 13.87, 3.99], [3.89, 10.81, 10.66], [11.77, 6.76, 0.91], [6.91, 1.81, 3.19], [1.09, 6.89, 0.42], [9.38, 9.74, 1.51], [13.81, 7.98, 7.6], [3.18, 8.98, 2.42], [2.94, 1.3, 12.82], [9.32, 4.48, 7.9], [5.67, 6.73, 6.72], [5.37, 12.39, 3.62], [6.48, 2.85, 6.78], [10.67, 7.66, 13.56], [14.1, 3.7, 1.88], [1.2, 10.17, 13.87], [11.67, 0.54, 7.52], [11.37, 2.07, 3.78], [8.06, 3.49, 9.56], [10.64, 1.91, 11.84], [2.15, 7.52, 10.56], [14.41, 3.44, 14.11], [4.5, 13.45, 8.12], [11.17, 7.35, 10.05], [1.02, 4.59, 7.55], [0.28, 13.5, 1.97], [3.59, 7.43, 5.88], [12.8, 13.35, 13.3], [11.75, 3.9, 2.41], [13.82, 10.13, 0.91], [11.6, 4.3, 8.62]], "Si": [[7.98, 1.15, 13.8], [13.66, 10.27, 7.93], [13.72, 7.91, 1.38], [2.69, 2.94, 11.21], [1.36, 2.57, 8.63]]}}, "density": {"method": "The volume that VASP's r²SCAN+rVV10 gave after the learned potential's quench.", "known_error": "It was about 4% under the measured density in 32 chalcogenide glasses and films.", "g_per_cm3": 4.16}, "thermal_conductivity": {"method": "Calculated by the harmonic theory of Allen and Feldman, in r²SCAN+rVV10 without spin, by our plane-wave PAW DFT code. That relaxed the cell's atoms again at its volume, to 0.003 eV/Å, and found its force constants by perturbation theory, at 300 eV and Γ. They were interpolated to 4×4×4 wavevectors, with the long-ranged forces of the Born charges. A mode's diffusivity sums its couplings to the others by the heat flux, and we gave that sum's delta function a Gaussian's standard deviation of 0.35 meV, which is four spacings of the lower half of the modes. The modes have Bose–Einstein statistics, and the structure is frozen at every temperature. Anharmonicity, the long free paths of sound waves, any electrons' heat and a film's interfaces are left out.", "known_error": "It usually reads low, and it failed its check on changes. For about 35 chalcogenide glasses and films at room temperature, it gave a median of about 0.75 of the measured value, and 0.6 to 1.15 for eight in ten. Most bulk selenides read about 0.7, as did Ge₂Sb₂Te₅, the best-measured film, while one laboratory's films and two Te-rich glasses mostly read high. It followed the changes among bulk Ge–Ga–Se glasses, but among like tellurides it did worse than assuming none. Other temperatures are unchecked, and many such glasses soften or crystallise below 600 K.", "at_300_k_w_per_m_k": 0.133, "along_x_y_and_z_at_300_k_w_per_m_k": [0.125, 0.132, 0.144], "by_temperature_w_per_m_k": {"100 K": 0.124, "150 K": 0.129, "200 K": 0.132, "250 K": 0.133, "300 K": 0.133, "400 K": 0.134, "500 K": 0.134, "600 K": 0.134}}, "dielectric_response": {"method": "Perturbation theory in r²SCAN+rVV10 by our DFT code, on one shifted k-point, with the ions' part from the harmonic modes at Γ. One soft mode can dominate that part in a cell.", "known_error": "These weren't checked against measurements, and defect levels in a quenched cell's gap can inflate them. In 99 chalcogenide cells the electronic constant was a median 6% above that of a method in VASP, and the static one 9%. In this cell, the program warned that the k-points may be too few for this response.", "electronic_dielectric_constant": 7.24, "static_dielectric_constant": 8.6, "mean_born_charges_e": {"Se": -0.13, "Si": 2.4}}, "run_times": ["r²SCAN+rVV10 relaxation, perturbation theory with a field and Allen–Feldman sums in our DFT code (100 atoms): 1,321 s on 16 vCPUs (AMD EPYC)."]}